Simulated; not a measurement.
{"formula": "Sr2CaTe3", "space_group": "Immm", "property": "spin–orbit splittings at the band edges", "method": {"name": "r²SCAN with spin–orbit coupling", "program": "dft", "known_error": "In our tests on 11 semiconductors with no atom heavier than tellurium, r²SCAN's split-off energies were typically 5% under the measured ones (in Carrier and Wei, arXiv:cond-mat/0403409), while its gaps are usually too narrow, and its spin splittings have had only one test against measurement (Sakano et al., arXiv:1205.3005)."}, "notes": ["The bands, and so the gap, were made self-consistent with spin–orbit coupling, with no atom moved.", "The crystal has an inversion, which with time reversal keeps every level twofold, so no band's spins are split.", "Coordinates of k are in the reciprocal axes of the conventional cell.", "The remaining notes are on the crystal's structure and ground state.", "The gap in r²SCAN+rVV10 is typically 20 to 30% too narrow, by our tests.", "With spin–orbit coupling a gap in r²SCAN+rVV10 is usually too narrow, so it needn't be nearer the real one than the gap without."], "structure": {"cell": {"a": 4.634, "b": 6.577, "c": 13.918}, "sites": [["Sr", "4i", 0, 0, 0.3321], ["Ca", "2a", 0, 0, 0], ["Te", "2d", 0.5, 0, 0.5], ["Te", "4j", 0.5, 0, 0.1596]], "relaxed_in": "r²SCAN+rVV10", "starting_structure": "a calculated one from the Alexandria database"}, "values": {"r²SCAN_gap_without_the_coupling_eV": 2.05, "r²SCAN_gap_with_the_coupling_eV": 1.78, "valence_top_at": "Γ", "conduction_bottom_at": "zone-boundary point k = (0, 0, 1)", "valence_split_off_energy_eV": 0.86, "valence_spin_splitting_meV": 0, "valence_spin_splitting_coefficient_α_eV_Å": 0, "conduction_spin_splitting_meV": 0, "conduction_spin_splitting_coefficient_α_eV_Å": 0}, "ground_state": {"method": "r²SCAN+rVV10", "program": "dft", "energy_above_hull_meV_per_atom": 10, "magnetic_order": "none"}, "notes_on_the_results": {"notes": ["Without the coupling, the valence edge at Γ has three levels within 8.9 meV. With it, the second pair of levels there lies 6.4 meV lower than the first, and the third 859 meV lower. That fits one threefold level which the crystal field has split, with a split-off energy of 855 meV, though the levels' orbitals weren't examined.", "Without the coupling, the conduction edge isn't a threefold level that lies clear of the other bands, so it gets no split-off energy."]}, "run_times": {"this_property": ["r²SCAN single point, 2 runs (6 atoms): 7 s (48 k-points) and 10 s (200 k-points) on 4 vCPUs (AMD EPYC).", "r²SCAN single point with band energies, 3 runs (6 atoms, 48 k-points): from 8 s (bands at 18 k-points) to 15 s (bands at 78 k-points) on 4 vCPUs (AMD EPYC), summing to 34 s.", "r²SCAN+SOC single point with band energies (6 atoms, 48 k-points, with a search for the band edges over many further k-points): 9 s on 16 vCPUs (AMD EPYC).", "Together these used 5.8 vCPU-minutes."]}}